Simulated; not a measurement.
{"formula": "SrCaLa2Rh", "space_group": "P4/mmm", "property": "electric field gradients and quadrupole couplings", "method": {"name": "r²SCAN", "program": "dft", "known_error": "In our tests on 74 crystals, 83 quadrupole couplings of various elements lay typically 10% from the measured ones, and within 25% four times in five, though small ones can be far off."}, "notes": ["The gradients are for atoms at rest. Vzz is the tensor's principal value of largest size. A coupling is the size of eQVzz/h, for the isotope's tabulated quadrupole moment Q (Stone, IAEA, INDC(NDS)-0833, 2021)."], "caution": "Some of these results are doubtful; see the notes after them.", "structure": {"cell": {"a": 5.618, "c": 6.012}, "sites": [["Sr", "1a", 0, 0, 0], ["Ca", "1c", 0.5, 0.5, 0], ["La", "2e", 0, 0.5, 0.5], ["Rh", "1d", 0.5, 0.5, 0.5]], "relaxed_in": "r²SCAN", "starting_structure": "a calculated one from the Alexandria database"}, "values": {"sites": {"Sr": {"Vzz_1e21_V_per_m2": -0.9, "asymmetry": 0.0, "isotope": "87Sr", "quadrupole_coupling_size_MHz": 6.62, "highest_NQR_line_MHz": 1.1}, "Ca": {"Vzz_1e21_V_per_m2": -5.89, "asymmetry": 0.0, "isotope": "43Ca", "quadrupole_coupling_size_MHz": 5.81, "highest_NQR_line_MHz": 1.25}, "La": {"Vzz_1e21_V_per_m2": -4.3, "asymmetry": 0.68, "Vzz_axis": "at right angles to c (towards a neighbouring Rh)", "isotope": "139La", "quadrupole_coupling_size_MHz": 21.4, "highest_NQR_line_MHz": 4.37}, "Rh": {"Vzz_1e21_V_per_m2": -16.9, "asymmetry": 0.0}}}, "ground_state": {"method": "r²SCAN", "program": "dft", "energy_above_hull_meV_per_atom": 50, "magnetic_order": "none"}, "notes_on_the_results": {"notes": ["At Sr, Ca and Rh, a coarser mesh of k-points may change the gradient by up to a quarter, or by 0.04 × 10²¹ V/m² where it is small."]}, "run_times": {"this_property": ["r²SCAN single point with electric field gradients (5 atoms, 2,178 k-points): 9 s on 16 vCPUs (AMD EPYC).", "r²SCAN single point with electric field gradients (5 atoms, 972 k-points): 15 s on 4 vCPUs (AMD EPYC).", "Together these used 3.4 vCPU-minutes."]}}